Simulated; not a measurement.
{"formula": "BaNi2Ge", "space_group": "R-3m", "property": "Bader charges", "method": {"name": "r²SCAN, with Bader's analysis of the density", "program": "our DFT code", "known_error": "In our tests on over 100 crystals, our DFT code's and VASP's mean charges of an element differed by 0.01 e in the median, and by about 0.3 e at most, in perchlorates, where our DFT code's match a calculation with all the electrons."}, "notes": ["A Bader charge is not an oxidation state: in a salt it's usually smaller, and in an alloy it also counts how the atoms share the space.", "Our own script averages the atoms' charges, and gives any maximum of the density on a bond between two like atoms of a non-metal or metalloid to those atoms.", "Electrons between the atoms, as in an electride, count as an atom's unless the density has a maximum there."], "structure": {"cell": {"a": 4.128, "c": 16.642}, "sites": [["Ba", "3a", 0, 0, 0], ["Ni", "6c", 0, 0, 0.1865], ["Ge", "3b", 0, 0, 0.5]], "relaxed_in": "r²SCAN", "starting_structure": "a calculated one from the Alexandria database"}, "values": {"mean_charges_e": {"Ba": 1.18, "Ni": -0.37, "Ge": -0.43}, "mean_basin_volumes_Å3": {"Ba": 28.2, "Ni": 16.3, "Ge": 21.1}}, "ground_state": {"method": "r²SCAN", "program": "our DFT code", "energy_above_hull_meV_per_atom": 36, "magnetic_order": "none"}, "notes_on_the_results": {"notes": ["The remaining notes are on the crystal's structure and ground state.", "Another structure of this formula, one from Alexandria in space group Pmmn, lies 17 meV per atom below the crystal."]}, "run_times": {"this_property": ["Our DFT code, r²SCAN single point with Bader charges (4 atoms, 2,560 k-points): 23 s on 4 vCPUs (AMD EPYC)."]}}